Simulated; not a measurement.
{"material": "amorphous Si₀.₈Ta₀.₂O₂.₁ on GaSb", "family": "amorphous insulators on silicon, germanium and other cubic channels", "design": {"channel": "GaSb", "host": "Si", "guest": "Ta", "share": 0.2, "nitrogen": 0}, "what": "one periodic stack of amorphous Si₀.₈Ta₀.₂O₂.₁ and GaSb(001), with two interfaces", "formula": "Ga48Ta10O117Sb40Si40", "method": "A stack is periodic, with two abrupt interfaces on GaSb(001), and has no native oxide, interlayer, hydrogen or fixed charge. Both of the channel's faces end in Ga. The insulator has just enough extra anions to take the electrons of the faces' cut bonds. The insulator was melted and quenched between the faces by the learned potential PET-MAD, with every mass set to 25 u, under restraints that keep the channel whole, its back bonds free of anions, the anions apart and the film unpolarised. Then r²SCAN relaxed it for up to about eight steps at one k-point, with the channel's inner planes held, and lined up the two sides by the potentials at their atoms. The insulator's edges are medians over 6 cells of the glass alone, which PET-MAD quenched and r²SCAN relaxed. They are from PBE0 with 1/ε∞ of exact exchange, in one snapshot of PET-MAD's zero-point and 300 K vibrations. The channel's edges are HSE06's at r²SCAN's lattice, with the valence edge raised as spin–orbit coupling raises r²SCAN's. The code is our DFT code, but for the channel's lattice and spin–orbit shift and the glass's ε∞, which are VASP's.", "check_against_measurements": {"summary": "This method failed its check, against internal photoemission from one group on 12 channels and photoemission from seven groups on silicon. Between channels, a change in the insulator's conduction edge over the channel's valence edge was 0.68 eV off (root mean square), where 0.5 was allowed and predicting no change gives 0.70. A change of insulator was 0.69 eV off for electrons, against 0.64, and 0.87 for holes, against 0.92. Without silica, both were about twice as far off as predicting no change. Against internal photoemission, the conduction edges of insulators other than silica lay 0.5 eV too low on silicon, on average, and 0.5 eV too high on germanium. Barriers for holes were 0.7 eV too high on average, and Al₂O₃'s and HfO₂'s on silicon 0.9 to 2.3 eV too high. Nine of the alloy channels weren't compared, SiGe among them. The channel's gap, which the barrier for electrons subtracts, is unchecked, as are the density, the permittivity and the bonds.", "properties": {}}, "caveats": ["The potential feels no long-range field, and it sets where the ions near the interface end up, and so the interface's dipole. Melting eight pairs again in r²SCAN moved their mean barriers by up to 0.7 eV, and the standard errors leave that out.", "A stack has a gap if r²SCAN gives it over 0.3 eV at its one k-point. The others are averaged in, and the mean is unsound if they are the majority.", "By our own rule, a cell is partly crystallised if its cations' strongest Bragg peak is over half a perfect crystal's. Glassy ones have 0.15 to 0.4 of it, and some lie between.", "The hybrid's gaps of these glasses can miss those of real films by about 2 eV either way. Silica's is 9.9 eV against a measured 8.9 (Afanas'ev and Stesmans, 2000)."], "this_stack": {"electron_barrier_ev": 2.242, "hole_barrier_ev": 5.492, "r2scan_gap_at_one_k_point_ev": 0.942}, "mean_of_all_stacks": {"electron_barrier_ev": 2.719, "hole_barrier_ev": 5.01, "percent_with_a_gap": 90.0}, "partly_crystallised": false, "strongest_bragg_peak_of_the_cations": 0.184, "mean_atom_of_the_channel_faces": {"bonds_to_insulator_anions": 1.812, "bonds_to_insulator_cations": 0.062, "bonds_along_the_face": 0.0, "share_with_under_four_bonds": 0.312}, "largest_force_left_ev_angstrom": 0.062, "quench_ps": 13.8, "structure_from_learned_potential": {"lattice_angstrom": [[12.272, 0.0, 0.0], [0.0, 12.272, 0.0], [0.0, 0.0, 33.558]], "sites_fractional": [["Ga", 0.9772, 0.0024, 0.45], ["Ga", 0.2949, 0.2805, 0.4423], ["Ga", 0.9952, 0.4591, 0.4643], ["Ga", 0.2143, 0.7447, 0.4555], ["Ga", 0.5096, 0.0242, 0.4894], ["Ga", 0.7728, 0.2886, 0.4587], ["Ga", 0.4647, 0.4727, 0.4446], ["Ga", 0.793, 0.7809, 0.4577], ["Sb", 0.1263, 0.3744, 0.4092], ["Sb", 0.4018, 0.1074, 0.4191], ["Sb", 0.1193, 0.8847, 0.4087], ["Sb", 0.3706, 0.6425, 0.4123], ["Sb", 0.6315, 0.3826, 0.4089], ["Sb", 0.8585, 0.1361, 0.4091], ["Sb", 0.627, 0.8842, 0.4189], ["Sb", 0.8934, 0.6203, 0.4164], ["Ga", 0.9991, 0.2488, 0.3655], ["Ga", 0.2589, 0.0044, 0.3676], ["Ga", 0.9988, 0.7474, 0.3659], ["Ga", 0.2527, 0.5061, 0.3662], ["Ga", 0.5049, 0.2482, 0.3673], ["Ga", 0.7421, 0.9947, 0.3666], ["Ga", 0.5132, 0.7594, 0.3684], ["Ga", 0.7592, 0.5126, 0.367], ["Sb", 0.125, 0.125, 0.32], ["Sb", 0.375, 0.375, 0.32], ["Sb", 0.125, 0.625, 0.32], ["Sb", 0.375, 0.875, 0.32], ["Sb", 0.625, 0.125, 0.32], ["Sb", 0.875, 0.375, 0.32], ["Sb", 0.625, 0.625, 0.32], ["Sb", 0.875, 0.875, 0.32], ["Ga", 0.0, 0.0, 0.2743], ["Ga", 0.25, 0.25, 0.2743], ["Ga", 0.0, 0.5, 0.2743], ["Ga", 0.25, 0.75, 0.2743], ["Ga", 0.5, 0.0, 0.2743], ["Ga", 0.75, 0.25, 0.2743], ["Ga", 0.5, 0.5, 0.2743], ["Ga", 0.75, 0.75, 0.2743], ["Sb", 0.125, 0.375, 0.2286], ["Sb", 0.375, 0.125, 0.2286], ["Sb", 0.125, 0.875, 0.2286], ["Sb", 0.375, 0.625, 0.2286], ["Sb", 0.625, 0.375, 0.2286], ["Sb", 0.875, 0.125, 0.2286], ["Sb", 0.625, 0.875, 0.2286], ["Sb", 0.875, 0.625, 0.2286], ["Ga", 0.0, 0.25, 0.1828], ["Ga", 0.25, 0.0, 0.1828], ["Ga", 0.0, 0.75, 0.1828], ["Ga", 0.25, 0.5, 0.1828], ["Ga", 0.5, 0.25, 0.1828], ["Ga", 0.75, 0.0, 0.1828], ["Ga", 0.5, 0.75, 0.1828], ["Ga", 0.75, 0.5, 0.1828], ["Sb", 0.125, 0.125, 0.1371], ["Sb", 0.375, 0.375, 0.1371], ["Sb", 0.125, 0.625, 0.1371], ["Sb", 0.375, 0.875, 0.1371], ["Sb", 0.625, 0.125, 0.1371], ["Sb", 0.875, 0.375, 0.1371], ["Sb", 0.625, 0.625, 0.1371], ["Sb", 0.875, 0.875, 0.1371], ["Ga", 0.0071, 0.9924, 0.0932], ["Ga", 0.2481, 0.2523, 0.0912], ["Ga", 0.0011, 0.5022, 0.0919], ["Ga", 0.258, 0.7396, 0.0897], ["Ga", 0.4926, 0.0055, 0.0939], ["Ga", 0.7525, 0.2513, 0.0914], ["Ga", 0.4999, 0.5027, 0.0893], ["Ga", 0.7484, 0.7524, 0.0933], ["Sb", 0.122, 0.3749, 0.0456], ["Sb", 0.3756, 0.1294, 0.0453], ["Sb", 0.1439, 0.884, 0.0461], ["Sb", 0.3682, 0.6074, 0.0402], ["Sb", 0.6422, 0.3914, 0.0438], ["Sb", 0.876, 0.1129, 0.0521], ["Sb", 0.6172, 0.8776, 0.0529], ["Sb", 0.8774, 0.6333, 0.0481], ["Ga", 0.9843, 0.2472, 0.0083], ["Ga", 0.2834, 0.9885, 0.9954], ["Ga", 0.027, 0.7408, 0.0091], ["Ga", 0.2541, 0.4348, 0.987], ["Ga", 0.547, 0.2217, 0.0127], ["Ga", 0.721, 0.0219, 0.0103], ["Ga", 0.4739, 0.7765, 0.0094], ["Ga", 0.7519, 0.5351, 0.9958], ["O", 0.4545, 0.966, 0.5981], ["O", 0.1814, 0.2281, 0.8165], ["O", 0.8211, 0.974, 0.5491], ["O", 0.2771, 0.1583, 0.6736], ["O", 0.9152, 0.6124, 0.7184], ["O", 0.6743, 0.2934, 0.7631], ["Si", 0.4456, 0.7296, 0.6743], ["Si", 0.9617, 0.2785, 0.7245], ["Si", 0.8128, 0.0416, 0.825], ["Si", 0.5621, 0.3622, 0.6067], ["O", 0.8861, 0.3685, 0.4741], ["O", 0.6263, 0.6642, 0.7591], ["O", 0.1284, 0.1119, 0.6161], ["Si", 0.7629, 0.61, 0.53], ["Si", 0.2254, 0.1981, 0.8612], ["O", 0.8438, 0.2186, 0.7225], ["Si", 0.8293, 0.2808, 0.9403], ["O", 0.7079, 0.6134, 0.6534], ["O", 0.9501, 0.4005, 0.7439], ["Si", 0.1565, 0.5992, 0.785], ["Si", 0.865, 0.8646, 0.6459], ["O", 0.6496, 0.863, 0.5761], ["Ta", 0.5994, 0.9259, 0.6253], ["O", 0.4511, 0.7095, 0.7221], ["Ta", 0.0039, 0.7387, 0.7212], ["O", 0.287, 0.5488, 0.6116], ["O", 0.9671, 0.7592, 0.8473], ["Si", 0.2643, 0.6181, 0.5713], ["O", 0.3974, 0.7498, 0.8879], ["O", 0.1769, 0.6738, 0.8925], ["O", 0.2425, 0.1221, 0.7504], ["O", 0.2855, 0.08, 0.8595], ["O", 0.4882, 0.0332, 0.8634], ["Si", 0.1679, 0.219, 0.7684], ["O", 0.7828, 0.5188, 0.7676], ["Si", 0.4964, 0.6425, 0.7597], ["Si", 0.1117, 0.1171, 0.9364], ["O", 0.2642, 0.5258, 0.7795], ["O", 0.435, 0.9111, 0.5129], ["O", 0.9894, 0.5522, 0.8948], ["O", 0.1949, 0.691, 0.8189], ["O", 0.2077, 0.3332, 0.7468], ["Si", 0.7338, 0.9056, 0.9296], ["O", 0.9609, 0.9445, 0.6293], ["Ta", 0.3208, 0.865, 0.5437], ["O", 0.6942, 0.5078, 0.5111], ["Ta", 0.4785, 0.1155, 0.582], ["O", 0.5972, 0.599, 0.9028], ["O", 0.1336, 0.6307, 0.5607], ["O", 0.8549, 0.9232, 0.811], ["O", 0.0762, 0.6898, 0.9628], ["O", 0.9865, 0.0564, 0.5011], ["Si", 0.8949, 0.801, 0.8086], ["Si", 0.3801, 0.0446, 0.8905], ["O", 0.6339, 0.9859, 0.9167], ["O", 0.3318, 0.733, 0.5745], ["O", 0.6335, 0.1261, 0.9898], ["O", 0.2834, 0.7431, 0.952], ["O", 0.8375, 0.9404, 0.9027], ["O", 0.7453, 0.9202, 0.6477], ["Si", 0.617, 0.6884, 0.9375], ["Si", 0.1521, 0.5671, 0.5164], ["O", 0.5426, 0.2337, 0.61], ["O", 0.4931, 0.3271, 0.9244], ["O", 0.6032, 0.476, 0.7005], ["O", 0.8979, 0.3594, 0.9097], ["O", 0.5579, 0.254, 0.6956], ["O", 0.6581, 0.0997, 0.7307], ["O", 0.0691, 0.2028, 0.9683], ["O", 0.421, 0.3175, 0.7514], ["O", 0.2387, 0.8132, 0.5035], ["Si", 0.3093, 0.0827, 0.7111], ["Ta", 0.0675, 0.3804, 0.639], ["O", 0.6666, 0.4022, 0.6327], ["O", 0.4524, 0.4167, 0.6248], ["Si", 0.7181, 0.6178, 0.7889], ["O", 0.8673, 0.5362, 0.6146], ["O", 0.9004, 0.0917, 0.8562], ["O", 0.0423, 0.2088, 0.7536], ["O", 0.8877, 0.5611, 0.5385], ["O", 0.7025, 0.3212, 0.9365], ["O", 0.5344, 0.8144, 0.6569], ["O", 0.9065, 0.8238, 0.6901], ["O", 0.1285, 0.8087, 0.701], ["O", 0.0004, 0.4008, 0.5881], ["O", 0.3114, 0.3163, 0.9618], ["Si", 0.6088, 0.3072, 0.903], ["Si", 0.6896, 0.97, 0.5496], ["O", 0.7995, 0.7136, 0.8026], ["Si", 0.8792, 0.49, 0.9114], ["O", 0.853, 0.7529, 0.6203], ["Si", 0.7458, 0.1811, 0.7511], ["O", 0.8624, 0.3069, 0.9855], ["O", 0.3769, 0.3772, 0.4684], ["O", 0.323, 0.7709, 0.6671], ["O", 0.7014, 0.7791, 0.9208], ["Si", 0.9018, 0.0562, 0.9029], ["O", 0.8996, 0.8828, 0.4806], ["O", 0.0808, 0.4597, 0.5094], ["O", 0.5036, 0.7555, 0.9507], ["O", 0.0173, 0.0309, 0.9227], ["O", 0.1319, 0.6358, 0.4759], ["O", 0.2851, 0.5527, 0.5289], ["O", 0.3305, 0.4725, 0.6867], ["O", 0.1759, 0.8827, 0.6328], ["O", 0.4699, 0.1293, 0.528], ["Si", 0.3843, 0.8143, 0.9328], ["Ta", 0.3218, 0.432, 0.7402], ["O", 0.0042, 0.2882, 0.6789], ["O", 0.6214, 0.4015, 0.8697], ["O", 0.8418, 0.1535, 0.9278], ["O", 0.5831, 0.3924, 0.5609], ["O", 0.6926, 0.0231, 0.8426], ["O", 0.2258, 0.9687, 0.5645], ["O", 0.8477, 0.5306, 0.9548], ["O", 0.3105, 0.2891, 0.8794], ["O", 0.4704, 0.5087, 0.7557], ["Si", 0.8661, 0.4953, 0.7305], ["O", 0.0178, 0.9065, 0.5542], ["Si", 0.2375, 0.1837, 0.6282], ["O", 0.1334, 0.1859, 0.8952], ["O", 0.769, 0.9207, 0.975], ["O", 0.2204, 0.5326, 0.9493], ["Si", 0.7863, 0.6411, 0.6151], ["O", 0.0607, 0.546, 0.8139], ["O", 0.2771, 0.9591, 0.7001], ["O", 0.6222, 0.1888, 0.8835], ["O", 0.2095, 0.0453, 0.9541], ["O", 0.3346, 0.1608, 0.5978], ["O", 0.9792, 0.7972, 0.7714], ["O", 0.203, 0.3115, 0.629], ["O", 0.0899, 0.5034, 0.6629], ["Ta", 0.5635, 0.3625, 0.7343], ["Si", 0.2286, 0.8569, 0.6759], ["Si", 0.6925, 0.3875, 0.5331], ["O", 0.648, 0.9893, 0.505], ["Si", 0.6994, 0.487, 0.6668], ["O", 0.5682, 0.0513, 0.6602], ["O", 0.1145, 0.6366, 0.7434], ["O", 0.6471, 0.5738, 0.8259], ["Si", 0.1895, 0.6566, 0.9417], ["Si", 0.3724, 0.2725, 0.9224], ["O", 0.8047, 0.4461, 0.6918], ["O", 0.3592, 0.9311, 0.9123], ["Si", 0.3803, 0.5129, 0.6425], ["Ta", 0.058, 0.6412, 0.8586], ["O", 0.6867, 0.2857, 0.5033], ["O", 0.3963, 0.1406, 0.9242], ["Ta", 0.3452, 0.6681, 0.8455], ["O", 0.7983, 0.381, 0.5628], ["O", 0.7913, 0.5302, 0.8786], ["O", 0.4593, 0.6143, 0.6521], ["O", 0.757, 0.7177, 0.5045], ["Ta", 0.0932, 0.9682, 0.5987], ["O", 0.4386, 0.6854, 0.8002], ["O", 0.4389, 0.0894, 0.7208], ["O", 0.3901, 0.8854, 0.9824], ["O", 0.8016, 0.1267, 0.789], ["Si", 0.6621, 0.526, 0.8702], ["Si", 0.9286, 0.953, 0.5224], ["O", 0.6479, 0.6333, 0.9794], ["Si", 0.5553, 0.1183, 0.7004], ["O", 0.7153, 0.6362, 0.5747], ["Si", 0.8934, 0.4675, 0.5736], ["Si", 0.6102, 0.0588, 0.8773], ["O", 0.3582, 0.5346, 0.8602], ["O", 0.6381, 0.0579, 0.5823]]}, "structure_after_r2scan": {"lattice_angstrom": [[12.272, 0.0, 0.0], [0.0, 12.272, 0.0], [0.0, 0.0, 33.558]], "sites_fractional": [["Ga", 0.9735, 0.9994, 0.4483], ["Ga", 0.2894, 0.2844, 0.4421], ["Ga", 0.9868, 0.4588, 0.4619], ["Ga", 0.2162, 0.7445, 0.4548], ["Ga", 0.5018, 0.02, 0.4837], ["Ga", 0.7666, 0.2868, 0.4557], ["Ga", 0.4654, 0.4738, 0.4435], ["Ga", 0.7846, 0.7776, 0.4544], ["Sb", 0.123, 0.3752, 0.4084], ["Sb", 0.3939, 0.1127, 0.4186], ["Sb", 0.1191, 0.8843, 0.4089], ["Sb", 0.3707, 0.6428, 0.4121], ["Sb", 0.629, 0.384, 0.4068], ["Sb", 0.8558, 0.1338, 0.4086], ["Sb", 0.6228, 0.8835, 0.4176], ["Sb", 0.89, 0.6207, 0.4157], ["Ga", 0.9976, 0.2464, 0.3651], ["Ga", 0.2569, 0.004, 0.3669], ["Ga", 0.9987, 0.7473, 0.3656], ["Ga", 0.2524, 0.506, 0.366], ["Ga", 0.503, 0.2478, 0.3666], ["Ga", 0.7408, 0.9933, 0.3657], ["Ga", 0.5113, 0.7582, 0.3672], ["Ga", 0.759, 0.513, 0.3657], ["Sb", 0.125, 0.125, 0.32], ["Sb", 0.375, 0.375, 0.32], ["Sb", 0.125, 0.625, 0.32], ["Sb", 0.375, 0.875, 0.32], ["Sb", 0.625, 0.125, 0.32], ["Sb", 0.875, 0.375, 0.32], ["Sb", 0.625, 0.625, 0.32], ["Sb", 0.875, 0.875, 0.32], ["Ga", 0.0, 0.0, 0.2743], ["Ga", 0.25, 0.25, 0.2743], ["Ga", 0.0, 0.5, 0.2743], ["Ga", 0.25, 0.75, 0.2743], ["Ga", 0.5, 0.0, 0.2743], ["Ga", 0.75, 0.25, 0.2743], ["Ga", 0.5, 0.5, 0.2743], ["Ga", 0.75, 0.75, 0.2743], ["Sb", 0.125, 0.375, 0.2286], ["Sb", 0.375, 0.125, 0.2286], ["Sb", 0.125, 0.875, 0.2286], ["Sb", 0.375, 0.625, 0.2286], ["Sb", 0.625, 0.375, 0.2286], ["Sb", 0.875, 0.125, 0.2286], ["Sb", 0.625, 0.875, 0.2286], ["Sb", 0.875, 0.625, 0.2286], ["Ga", 0.0, 0.25, 0.1828], ["Ga", 0.25, 0.0, 0.1828], ["Ga", 0.0, 0.75, 0.1828], ["Ga", 0.25, 0.5, 0.1828], ["Ga", 0.5, 0.25, 0.1828], ["Ga", 0.75, 0.0, 0.1828], ["Ga", 0.5, 0.75, 0.1828], ["Ga", 0.75, 0.5, 0.1828], ["Sb", 0.125, 0.125, 0.1371], ["Sb", 0.375, 0.375, 0.1371], ["Sb", 0.125, 0.625, 0.1371], ["Sb", 0.375, 0.875, 0.1371], ["Sb", 0.625, 0.125, 0.1371], ["Sb", 0.875, 0.375, 0.1371], ["Sb", 0.625, 0.625, 0.1371], ["Sb", 0.875, 0.875, 0.1371], ["Ga", 0.0051, 0.9939, 0.0928], ["Ga", 0.2467, 0.252, 0.0903], ["Ga", 0.0005, 0.5028, 0.0911], ["Ga", 0.255, 0.74, 0.0891], ["Ga", 0.4907, 0.0058, 0.093], ["Ga", 0.7512, 0.2519, 0.0913], ["Ga", 0.4985, 0.503, 0.0887], ["Ga", 0.7465, 0.7534, 0.0929], ["Sb", 0.1141, 0.369, 0.0438], ["Sb", 0.3696, 0.1258, 0.0428], ["Sb", 0.1383, 0.8822, 0.0441], ["Sb", 0.3619, 0.6039, 0.0383], ["Sb", 0.6389, 0.389, 0.0426], ["Sb", 0.8678, 0.1082, 0.0511], ["Sb", 0.6105, 0.8739, 0.0509], ["Sb", 0.8734, 0.6326, 0.0463], ["Ga", 0.9739, 0.2409, 0.0066], ["Ga", 0.272, 0.986, 0.9922], ["Ga", 0.0187, 0.7425, 0.0059], ["Ga", 0.2402, 0.4324, 0.9845], ["Ga", 0.5446, 0.2177, 0.0127], ["Ga", 0.7136, 0.0172, 0.0081], ["Ga", 0.4636, 0.775, 0.0077], ["Ga", 0.7476, 0.5323, 0.9947], ["O", 0.4409, 0.9525, 0.5913], ["O", 0.1651, 0.2185, 0.813], ["O", 0.8111, 0.9656, 0.5468], ["O", 0.2532, 0.1561, 0.6714], ["O", 0.9012, 0.6051, 0.7164], ["O", 0.6593, 0.2787, 0.7582], ["Si", 0.43, 0.7227, 0.6719], ["Si", 0.9471, 0.2702, 0.7202], ["Si", 0.793, 0.032, 0.8212], ["Si", 0.5479, 0.3606, 0.6015], ["O", 0.8796, 0.3658, 0.4721], ["O", 0.609, 0.6571, 0.7577], ["O", 0.1149, 0.1043, 0.6118], ["Si", 0.7488, 0.6068, 0.5258], ["Si", 0.2101, 0.1904, 0.8579], ["O", 0.83, 0.2091, 0.7176], ["Si", 0.8151, 0.2735, 0.9381], ["O", 0.6943, 0.6097, 0.6496], ["O", 0.9332, 0.3919, 0.7395], ["Si", 0.142, 0.592, 0.7817], ["Si", 0.8522, 0.8587, 0.6416], ["O", 0.6372, 0.8562, 0.5722], ["Ta", 0.5868, 0.9165, 0.6213], ["O", 0.4372, 0.7047, 0.7195], ["Ta", 0.989, 0.7327, 0.7184], ["O", 0.2727, 0.5459, 0.6088], ["O", 0.9533, 0.75, 0.8439], ["Si", 0.2568, 0.6177, 0.5684], ["O", 0.3877, 0.7407, 0.8862], ["O", 0.1683, 0.6674, 0.8885], ["O", 0.2271, 0.1109, 0.7475], ["O", 0.2673, 0.0707, 0.8564], ["O", 0.4706, 0.03, 0.8604], ["Si", 0.1534, 0.2098, 0.7649], ["O", 0.7631, 0.5086, 0.763], ["Si", 0.4788, 0.6364, 0.7576], ["Si", 0.0963, 0.1095, 0.933], ["O", 0.2471, 0.5157, 0.7755], ["O", 0.4309, 0.9061, 0.5084], ["O", 0.9788, 0.542, 0.8913], ["O", 0.1807, 0.6831, 0.8154], ["O", 0.1962, 0.3222, 0.7431], ["Si", 0.7203, 0.9009, 0.9263], ["O", 0.9471, 0.9384, 0.625], ["Ta", 0.3237, 0.8632, 0.5433], ["O", 0.6815, 0.505, 0.506], ["Ta", 0.4672, 0.1082, 0.5796], ["O", 0.5848, 0.5942, 0.9], ["O", 0.1268, 0.6358, 0.5576], ["O", 0.8328, 0.9106, 0.8096], ["O", 0.0616, 0.6966, 0.9574], ["O", 0.9775, 0.0506, 0.5003], ["Si", 0.8787, 0.7912, 0.806], ["Si", 0.3623, 0.0374, 0.8878], ["O", 0.618, 0.9783, 0.9131], ["O", 0.3313, 0.7276, 0.5725], ["O", 0.628, 0.1233, 0.9875], ["O", 0.2725, 0.7366, 0.9494], ["O", 0.8203, 0.9362, 0.8975], ["O", 0.7308, 0.9135, 0.6445], ["Si", 0.6063, 0.6826, 0.9354], ["Si", 0.1436, 0.5695, 0.5138], ["O", 0.534, 0.2315, 0.6039], ["O", 0.4769, 0.319, 0.9215], ["O", 0.5884, 0.4694, 0.6968], ["O", 0.8823, 0.3519, 0.9068], ["O", 0.5429, 0.2506, 0.6902], ["O", 0.6439, 0.0906, 0.7216], ["O", 0.0522, 0.1932, 0.965], ["O", 0.4091, 0.3111, 0.7479], ["O", 0.2406, 0.8082, 0.5035], ["Si", 0.2923, 0.0772, 0.7071], ["Ta", 0.0522, 0.3733, 0.6345], ["O", 0.6509, 0.4015, 0.6281], ["O", 0.4371, 0.412, 0.6198], ["Si", 0.7019, 0.6074, 0.7862], ["O", 0.8547, 0.533, 0.6104], ["O", 0.8805, 0.0871, 0.8511], ["O", 0.0284, 0.2011, 0.7492], ["O", 0.8735, 0.5583, 0.5345], ["O", 0.688, 0.314, 0.9348], ["O", 0.5175, 0.8082, 0.6534], ["O", 0.8928, 0.8137, 0.6853], ["O", 0.1134, 0.8069, 0.6995], ["O", 0.9843, 0.3942, 0.5839], ["O", 0.2909, 0.3148, 0.9564], ["Si", 0.5943, 0.3, 0.9015], ["Si", 0.6796, 0.9649, 0.5464], ["O", 0.7869, 0.7007, 0.799], ["Si", 0.8676, 0.4828, 0.9093], ["O", 0.8369, 0.7494, 0.6148], ["Si", 0.7305, 0.1679, 0.745], ["O", 0.8511, 0.2982, 0.9828], ["O", 0.3775, 0.3779, 0.4666], ["O", 0.3064, 0.7615, 0.6649], ["O", 0.6891, 0.7741, 0.9178], ["Si", 0.8855, 0.0517, 0.8982], ["O", 0.8908, 0.8785, 0.4775], ["O", 0.0691, 0.464, 0.5078], ["O", 0.4934, 0.7495, 0.9487], ["O", 0.0026, 0.0254, 0.9165], ["O", 0.128, 0.6369, 0.4729], ["O", 0.2757, 0.5505, 0.5264], ["O", 0.3155, 0.4625, 0.6825], ["O", 0.1598, 0.8709, 0.6294], ["O", 0.4585, 0.1213, 0.5264], ["Si", 0.3739, 0.8087, 0.9313], ["Ta", 0.3078, 0.4242, 0.7365], ["O", 0.9905, 0.281, 0.6747], ["O", 0.6084, 0.3941, 0.8681], ["O", 0.8261, 0.1474, 0.9236], ["O", 0.5683, 0.3935, 0.5559], ["O", 0.6717, 0.0203, 0.8382], ["O", 0.2165, 0.9607, 0.562], ["O", 0.8414, 0.5254, 0.9526], ["O", 0.2978, 0.2805, 0.8746], ["O", 0.454, 0.503, 0.7519], ["Si", 0.8499, 0.4879, 0.7268], ["O", 0.0075, 0.8946, 0.5507], ["Si", 0.2216, 0.1774, 0.625], ["O", 0.1193, 0.1817, 0.8923], ["O", 0.7594, 0.9192, 0.9709], ["O", 0.1995, 0.5299, 0.9473], ["Si", 0.7718, 0.6363, 0.6109], ["O", 0.0452, 0.5407, 0.8104], ["O", 0.2647, 0.9539, 0.6944], ["O", 0.6071, 0.1826, 0.8811], ["O", 0.1934, 0.0352, 0.9501], ["O", 0.3244, 0.1514, 0.5973], ["O", 0.9601, 0.7932, 0.7678], ["O", 0.1877, 0.3053, 0.6232], ["O", 0.0767, 0.4959, 0.6582], ["Ta", 0.5503, 0.3547, 0.7307], ["Si", 0.2129, 0.8492, 0.6727], ["Si", 0.6782, 0.3853, 0.5285], ["O", 0.64, 0.9913, 0.5024], ["Si", 0.6835, 0.4833, 0.663], ["O", 0.5439, 0.0495, 0.6521], ["O", 0.1012, 0.6321, 0.74], ["O", 0.6342, 0.562, 0.8235], ["Si", 0.1753, 0.6547, 0.9388], ["Si", 0.3555, 0.2667, 0.9189], ["O", 0.7904, 0.4419, 0.6871], ["O", 0.3447, 0.9217, 0.9081], ["Si", 0.3658, 0.5069, 0.6391], ["Ta", 0.0459, 0.6334, 0.8558], ["O", 0.6749, 0.283, 0.4993], ["O", 0.3767, 0.1341, 0.9211], ["Ta", 0.3285, 0.6617, 0.8446], ["O", 0.7827, 0.3792, 0.5589], ["O", 0.7789, 0.5241, 0.8768], ["O", 0.4455, 0.6073, 0.6497], ["O", 0.742, 0.7156, 0.501], ["Ta", 0.0831, 0.9594, 0.5942], ["O", 0.4181, 0.6786, 0.7975], ["O", 0.4228, 0.0868, 0.7148], ["O", 0.38, 0.8819, 0.9786], ["O", 0.7841, 0.1059, 0.7817], ["Si", 0.6497, 0.5184, 0.8685], ["Si", 0.9184, 0.9455, 0.5196], ["O", 0.6414, 0.6262, 0.9763], ["Si", 0.538, 0.1146, 0.6934], ["O", 0.7, 0.6298, 0.5707], ["Si", 0.8794, 0.4639, 0.5693], ["Si", 0.5929, 0.0533, 0.8745], ["O", 0.3427, 0.5265, 0.8569], ["O", 0.6267, 0.0492, 0.5802]]}, "definitions": "The barrier for holes is the channel's valence edge less the insulator's, and that for electrons is the insulator's conduction edge less the channel's. By our own rule, the glass's valence edge passes over one filled level for every 20 anions, which in oxides usually puts it 0.2 to 0.7 eV under the highest, and with nitrogen can put it further. Its conduction edge passes over up to as many empty levels that are spread over fewer than ten atoms.", "run_times": ["r²SCAN and HSE06 on the channel's crystal in our DFT code (8 atoms): 64 s on 16 vCPUs (AMD EPYC).", "melt, quench and vibrations of the glass with PET-MAD, 6 runs (124 atoms): 1,035 to 2,204 s each on 4 vCPUs (AMD EPYC, Intel Xeon).", "r²SCAN relaxation of the glass in our DFT code, 6 runs (124 atoms): 179 to 843 s each on 16 vCPUs (AMD EPYC).", "levels of the glass in our DFT code, once with HSE06 and twice with dielectric-dependent PBE0, 6 runs (124 atoms): 319 to 1,192 s each on 16 vCPUs (AMD EPYC, Intel Xeon).", "melt and quench of the insulator on the channel with PET-MAD, 10 runs (255 atoms): 961 to 4,937 s each on 16 vCPUs (AMD EPYC, Intel Xeon).", "r²SCAN relaxation of the stack in our DFT code, 10 runs (255 atoms): 377 to 817 s each on 16 vCPUs (AMD EPYC, Intel Xeon)."]}